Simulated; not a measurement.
{"formula": "WRh3Pt", "space_group": "P-1", "property": "orbital make-up of the electronic states", "method": {"name": "r²SCAN, with Löwdin's projections of the states", "program": "our DFT code", "known_error": "In our tests on 61 crystals, our DFT code and VASP agreed within 0.05 eV on a centre and 1 point on a share nine times in ten, but another choice of orbitals often changes a share by 10 to 60% of itself, and typically moves a centre by 0.1 eV, or by 0.3 for an early metal's d and 0.7 for a metal's p."}, "notes": ["Our DFT code projects the states on free atoms' orbitals, made orthogonal by Löwdin's method, and our own script averages over energy, so counts and shares are approximate.", "A shell's centre is the mean energy of the middle 80% of its filled states, over all its element's atoms, and its marks are the means around their 10% and 90% points. Its count includes its share of the bonds, so a formally empty shell has one too.", "Energies are from the Fermi level, and states are counted down to −12 eV, or −17 for W 5d. A shell may have gaps between its marks, so its centre is a mean and needn't be a level. Weight in a distant band can pull a mark far out, and the centre too.", "Densities of states are of both spins, and are converged to about 5%, except beside narrow peaks and in dips. Those at the Fermi level are averaged over about 0.1 eV, so beside a steep edge they take in its tail.", "The rest of the states lies in shells that aren't named, such as most elements' outer s, or in no orbital, as between the atoms. Most metals' empty p shells aren't projected on, so their neighbours' counts and shares take in part of that weight.", "These states are calculated without spin–orbit coupling, which would split Pt 5d and W 5d."], "values": {"filled_shells": {"W 5d": {"electrons_per_atom": 4.7, "centre_eV": -3.46, "lower_mark_eV": -6.0, "upper_mark_eV": -0.7}, "Rh 4d": {"electrons_per_atom": 8.2, "centre_eV": -3.1, "lower_mark_eV": -5.7, "upper_mark_eV": -0.8}, "Pt 5d": {"electrons_per_atom": 8.8, "centre_eV": -4.09, "lower_mark_eV": -6.1, "upper_mark_eV": -1.3}}, "states_at_the_fermi_level_per_eV_per_atom": 0.97, "mean_states_per_eV_per_atom_in_ranges_from_the_fermi_level": {"−1.5 to 0 eV": 1.02, "−0.3 to 0 eV": 0.92, "0 to 0.3 eV": 1.05, "0 to 1.5 eV": 0.78}, "shares_at_the_fermi_level_percent": {"Rh 4d": 63, "W 5d": 16, "Pt 5d": 13, "the rest": 8}, "states_at_the_fermi_level_per_eV_per_atom_of_its_element": {"W 5d": 0.77, "Rh 4d": 1.01, "Pt 5d": 0.63}}, "structure": {"cell": {"a": 4.729, "b": 5.445, "c": 6.124, "alpha": 102.81, "beta": 97.5, "gamma": 106.99}, "sites": [["W", "2i", 0.1089, 0.4452, 0.2078], ["Rh", "2i", 0.0912, 0.9397, 0.1945], ["Rh", "2i", 0.2979, 0.3544, 0.6022], ["Rh", "2i", 0.4807, 0.7372, 0.9937], ["Pt", "2i", 0.2946, 0.8488, 0.6029]], "relaxed_in": "r²SCAN", "starting_structure": "a calculated one from the Alexandria database"}, "ground_state": {"method": "r²SCAN", "program": "our DFT code", "energy_above_hull_meV_per_atom": 78, "magnetic_order": "none"}, "notes_on_the_results": {"notes": ["Within 1.5 eV of the Fermi level the density of states, per eV and atom and averaged over about 0.1 eV, is highest (1.32) at the lower end of that range. Within 1.5 eV of the Fermi level it is lowest (0.61) at +1.35 eV."]}, "run_times": {"this_property": ["Our DFT code, r²SCAN single point with density of states (10 atoms, 336 k-points, 2,145-point k-mesh for the density of states): 2.7 min on 16 vCPUs (Intel Xeon)."]}}